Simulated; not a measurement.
{"formula": "LaCuMgTe3", "space_group": "P2_1/m", "property": "electronic permittivity and Born charges", "method": {"name": "HSE06 perturbation theory, with the ions held, on the structure from r²SCAN+rVV10", "program": "dft", "known_error": "In our tests of HSE06 on 19 crystals without moments, the electronic permittivity was typically 2% from the measured one, and at worst 35% too low."}, "notes": ["The indices and the reflectance, at normal incidence, hold well below the gap and above the vibrations, and the polarisability is by Clausius and Mossotti's relation. A single permittivity is a mean over directions, and the single index and the reflectance follow from the mean electronic permittivity. The principal indices are listed lowest first, and the birefringence is their spread.", "Tensors have x along a and y in the plane of a and b, and a Born tensor is that of the atom at its site's listed position, with a row for each direction of the field. An element's sites are numbered in the structure's order.", "The structure's stability wasn't tested in HSE06.", "The values leave out spin–orbit coupling.", "The remaining notes are on the crystal's structure and ground state.", "r²SCAN+rVV10 puts Cu's and Ag's filled d levels too high, so such a compound's gap is typically 0.6 to 1.1 eV too narrow, and can close.", "With spin–orbit coupling a gap in r²SCAN+rVV10 is usually too narrow, so it needn't be nearer the real one than the gap without."], "caution": "Some of these results are doubtful; see the notes after them.", "values": {"electronic_permittivity": 8.83, "refractive_index": 2.97, "principal_refractive_indices": [2.832, 3.002, 3.075], "birefringence": 0.243, "reflectance_below_the_gap": 0.246, "electronic_polarisability_Å3_per_formula_unit": 28.9, "electronic_permittivity_tensor": [[8.19, 0, -0.37], [0, 9.45, 0], [-0.37, 0, 8.84]], "born_charges_e": [{"site": "La", "mean": 4.16, "tensor": [[3.66, 0, -0.76], [0, 4.92, 0], [-0.54, 0, 3.91]]}, {"site": "Cu", "mean": 0.64, "tensor": [[0.43, 0, 0.1], [0, 0.89, 0], [0.05, 0, 0.6]]}, {"site": "Mg", "mean": 2.72, "tensor": [[2.96, 0, 0.16], [0, 2.64, 0], [0.31, 0, 2.57]]}, {"site": "Te1", "mean": -2.63, "tensor": [[-2.4, 0, -0.28], [0, -2.78, 0], [-0.23, 0, -2.71]]}, {"site": "Te2", "mean": -2.68, "tensor": [[-3.33, 0, 0.54], [0, -2.97, 0], [0.26, 0, -1.72]]}, {"site": "Te3", "mean": -2.22, "tensor": [[-1.31, 0, 0.23], [0, -2.7, 0], [0.15, 0, -2.65]]}]}, "structure": {"cell": {"a": 8.638, "b": 4.252, "c": 9.331, "beta": 102.18}, "sites": [["La", "2e", 0.1776, 0.25, 0.2485], ["Cu", "2e", 0.0659, 0.25, 0.569], ["Mg", "2e", 0.6574, 0.25, 0.1527], ["Te", "2e", 0.1039, 0.25, 0.8621], ["Te", "2e", 0.5749, 0.25, 0.8388], ["Te", "2e", 0.7589, 0.25, 0.4748]], "relaxed_in": "r²SCAN+rVV10", "starting_structure": "a calculated one from the Alexandria database"}, "ground_state": {"method": "r²SCAN+rVV10", "program": "dft", "energy_above_hull_meV_per_atom": 29, "magnetic_order": "none"}, "notes_on_the_results": {"notes": ["Those differ slightly, which adds to the error of any difference between the runs, and can by itself fail a check.", "The field's k-mesh was a little too coarse. So HSE06's response is corrected by two thirds of the change that r²SCAN shows from that mesh to a converged one, since HSE06's electronic permittivity changed by about that share in our tests. Uncorrected, the mean electronic permittivity is 8.57.", "Where the gap without exact exchange is narrow or closed, as it is here, HSE06's electronic permittivity can be far off."]}, "run_times": {"this_property": ["HSE06 single point (12 atoms, 30 k-points): 13 s on 16 vCPUs (AMD EPYC).", "HSE06 DFPT permittivity and Born charges with their ground state (12 atoms, 30 k-points): 21 min on 32 vCPUs (Intel Xeon).", "r²SCAN DFPT permittivity and Born charges with their ground state (12 atoms, 30 k-points): 1.8 min on 16 vCPUs (AMD EPYC).", "r²SCAN DFPT permittivity and Born charges with their ground state (12 atoms, 120 k-points, further k-points of its own for the field's response): 2.9 min on 16 vCPUs (Intel Xeon).", "Together these used 12 vCPU-hours."]}}